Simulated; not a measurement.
{"material": "amorphous Hf₅₉Al₄₁ oxide", "nominal_atomic_percent": {"Al": 14.67, "Hf": 21.11, "O": 64.22}, "how_its_cells_were_made": "The learned potential PET-MAD-S 1.6 cooled 6 melts of about 100 atoms (starting temperature 4300 to 4500 K) at 94 to 98 K/ps, with its pressure corrected to DFT's, to 45% of their starting temperature, and then to 300 K in a few ps. VASP, in r²SCAN+rVV10 without spin, then relaxed each glass's atoms and volume at 0 K. Springs kept the hot anions from pairing. So fast a quench leaves more disorder than a real glass has, and the composition may really crystallise or unmix.", "cell": "Number 5 of 6. One cell's values scatter about the glass's.", "atoms_in_the_cell": {"Al": 14, "Hf": 21, "O": 63}, "structure": {"method": "A learned potential's quench, last relaxed in r²SCAN+rVV10 by our DFT code.", "cubic_cell_side_angstrom": 10.522, "positions_angstrom": {"Al": [[2.81, 8.53, 0.69], [6.21, 4.19, 3.73], [6.29, 7.32, 7.94], [0.4, 3.63, 10.02], [2.75, 5.91, 9.65], [8.57, 4.91, 7.98], [3.02, 0.87, 1.8], [0.97, 3.37, 2.64], [6.46, 3.01, 6.68], [0.63, 0.42, 1.19], [8.65, 4.4, 1.45], [2.46, 2.69, 5.51], [1.61, 8.29, 4.52], [10.25, 6.35, 9.97]], "Hf": [[9.44, 7.14, 6.57], [5.55, 2.22, 1.51], [8.27, 1.18, 2.89], [7.81, 2.59, 9.77], [4.14, 5.21, 6.5], [5.37, 0.71, 4.35], [0.65, 6.32, 2.09], [0.21, 0.97, 5.01], [4.85, 8.13, 4.94], [3.79, 2.6, 9.21], [8.98, 4.55, 4.62], [8.54, 8.5, 3.9], [5.68, 5.26, 0.15], [1.85, 7.85, 7.75], [7.73, 10.4, 7.17], [0.26, 0.78, 8.35], [3.79, 5.79, 2.74], [3.19, 10.52, 6.65], [6.11, 8.72, 1.91], [5.64, 10.13, 9.7], [9.09, 9.27, 0.11]], "O": [[4.71, 9.5, 3.29], [8.88, 6.63, 4.68], [1.5, 1.8, 1.79], [2.08, 9.9, 1.59], [1.58, 1.6, 6.68], [7.56, 4.65, 0.0], [6.44, 2.32, 3.47], [8.38, 8.82, 6.05], [6.27, 9.09, 8.01], [9.46, 5.95, 1.12], [7.04, 0.95, 8.97], [7.78, 2.57, 1.32], [9.11, 9.91, 8.63], [2.56, 7.08, 1.64], [5.07, 9.89, 5.83], [9.74, 4.76, 9.23], [5.21, 4.22, 2.09], [4.84, 5.2, 4.41], [2.23, 4.65, 2.41], [4.16, 0.71, 8.37], [0.53, 10.42, 10.1], [7.76, 4.71, 2.98], [7.18, 10.32, 3.83], [0.01, 4.81, 3.4], [4.86, 3.55, 7.4], [1.23, 5.4, 10.39], [7.89, 6.55, 7.89], [3.79, 4.6, 10.15], [5.47, 6.85, 6.44], [9.54, 0.86, 6.64], [9.27, 2.41, 4.13], [3.91, 1.46, 0.38], [1.76, 10.05, 4.91], [1.33, 2.47, 4.2], [2.63, 4.36, 5.71], [4.15, 1.54, 2.88], [0.77, 7.67, 5.97], [6.68, 1.36, 6.19], [5.44, 6.45, 9.16], [6.99, 4.07, 5.38], [9.75, 2.24, 9.37], [3.87, 1.63, 5.5], [1.64, 9.84, 7.85], [7.05, 8.83, 10.4], [3.12, 7.27, 4.18], [6.55, 7.81, 3.82], [10.28, 3.51, 1.21], [10.5, 7.91, 0.35], [5.29, 6.75, 1.55], [2.83, 5.96, 7.86], [9.53, 5.0, 6.52], [7.54, 3.52, 7.97], [1.81, 2.75, 9.3], [5.7, 3.01, 10.12], [9.4, 0.36, 1.36], [6.34, 0.35, 1.26], [10.51, 7.13, 8.35], [8.21, 8.58, 1.96], [3.28, 8.45, 6.48], [9.68, 10.31, 3.84], [0.35, 7.84, 3.33], [4.45, 9.16, 0.5], [2.61, 7.71, 9.66]]}}, "density": {"method": "The volume that VASP's r²SCAN+rVV10 gave after the learned potential's quench.", "known_error": "It was 4% from the measured density (root mean square) in 45 oxide glasses and dense films.", "g_per_cm3": 7.32}, "thermal_conductivity": {"method": "Calculated by the harmonic theory of Allen and Feldman, in r²SCAN+rVV10 without spin, by our plane-wave PAW DFT code. That relaxed the cell's atoms again at its volume, to 0.003 eV/Å, and found its force constants by perturbation theory, at 500 eV and Γ. They were interpolated to 4×4×4 wavevectors, with the long-ranged forces of the Born charges. A mode's diffusivity sums its couplings to the others by the heat flux, and we gave that sum's delta function a Gaussian's standard deviation of 1.3 meV, which is four spacings of the lower half of the modes. The modes have Bose–Einstein statistics, and the structure is frozen at every temperature. Anharmonicity, the long free paths of sound waves, any electrons' heat and a film's interfaces are left out.", "known_error": "It usually reads low, and it failed its check on films. For about 55 bulk oxide glasses at room temperature, it gave a median 0.8 of the measured value, and 0.65 to 1.1 for eight in ten. About a quarter of those were measured as diffusivities, which we multiplied by our own heat capacities. For 19 oxide and nitride films the median was 0.8 too, but that range was 0.5 to 1.6, and it predicted the changes between one laboratory's films no better than assuming none. In–Zn and In–Ga–Zn oxides read 0.45 to 0.75, and no oxide of Hf or Zr could be checked. Other temperatures are nearly unchecked, and the cold values can be much lower still, as Si₃N₄'s was at 100 K.", "at_300_k_w_per_m_k": 0.858, "along_x_y_and_z_at_300_k_w_per_m_k": [0.84, 0.842, 0.893], "by_temperature_w_per_m_k": {"100 K": 0.378, "150 K": 0.546, "200 K": 0.681, "250 K": 0.783, "300 K": 0.858, "400 K": 0.955, "500 K": 1.01, "600 K": 1.05}}, "dielectric_response": {"method": "Perturbation theory in r²SCAN+rVV10 by our DFT code, on a shifted 2×2×2 mesh, with the ions' part from the harmonic modes at Γ. One soft mode can dominate that part in a cell.", "known_error": "These weren't themselves checked against measurements. In 356 oxide cells both constants were a median 2% above those of a method in VASP, whose static constant erred by about 25% against measured oxides. That one was 1.6 to 1.8 times too high for five of nine films with much La or Zr, and only 0.4 to 0.6 of the four highest measured constants, those of Nb₂O₅, SrTa₂O₆, LaLuO₃ and a bismuth borate.", "electronic_dielectric_constant": 3.77, "static_dielectric_constant": 14.9, "mean_born_charges_e": {"Al": 2.98, "Hf": 4.76, "O": -2.25}}, "run_times": ["r²SCAN+rVV10 relaxation, perturbation theory with a field and Allen–Feldman sums in our DFT code (98 atoms): 545 s on 16 vCPUs (AMD EPYC)."]}